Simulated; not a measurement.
{"formula": "SiC", "space_group": "R3m", "property": "point defect", "of": {"defect": "B on C's site", "site": ["C", "3a", 0, 0, 0.2395]}, "method": {"name": "HSE06 supercell at one k-point, with the atoms held where r²SCAN left them after a search in PBEsol, and corrected for its size", "program": "VASP 6.6.1, with our DFT code for the band gap and the permittivities, and pydefect 0.10.1 for the correction"}, "notes": ["Only the nearest neighbours are listed, so longer bonds may be left out.", "The remaining notes are on the crystal's structure and ground state.", "The gap in r²SCAN is typically 20 to 30% too narrow, by our tests."], "caution": "Some of these results are doubtful; see the notes after them.", "values": {"host_band_gap_eV": 2.61, "stable_charges": [1, 0, -1], "transition_levels": [{"charges": "+1/0", "above_valence_band_eV": 0.0, "below_conduction_band_eV": 2.6}, {"charges": "0/-1", "above_valence_band_eV": 0.83, "below_conduction_band_eV": 1.78}]}, "measured": ["Measured on SiC (6H, P63mc): defect level above the valence band 723 meV, or 0.723 eV (for B, acceptor, cubic site, photoluminescence).", "Measured on SiC (phase not stated): defect level above the valence band 0.39 eV (for B, acceptor, electrical).", "Measured on SiC (4H, P63mc): defect level above the valence band 0.628 eV (single crystal, for B, acceptor).", "Measured on SiC (6H, P63mc): defect level above the valence band 0.723 eV (for B, acceptor).", "Measured on SiC (6H, P63mc): defect level above the valence band 300 meV (for B, acceptor).", "Measured on SiC (6H, P63mc): defect level above the valence band 390 meV (for B, 300 K, acceptor)."], "structure": {"cell": {"a": 3.079, "c": 60.41}, "sites": [["Si", "3a", 0, 0, 0], ["Si", "3a", 0, 0, 0.0834], ["Si", "3a", 0, 0, 0.2083], ["Si", "3a", 0, 0, 0.2917], ["Si", "3a", 0, 0, 0.4584], ["Si", "3a", 0, 0, 0.5833], ["Si", "3a", 0, 0, 0.7084], ["Si", "3a", 0, 0, 0.8333], ["C", "3a", 0, 0, 0.0312], ["C", "3a", 0, 0, 0.1146], ["C", "3a", 0, 0, 0.2395], ["C", "3a", 0, 0, 0.3229], ["C", "3a", 0, 0, 0.4896], ["C", "3a", 0, 0, 0.6147], ["C", "3a", 0, 0, 0.7397], ["C", "3a", 0, 0, 0.8646]], "relaxed_in": "r²SCAN", "starting_structure": "a measured one from the Crystallography Open Database"}, "ground_state": {"method": "r²SCAN", "program": "our DFT code", "energy_above_hull_meV_per_atom": 0, "magnetic_order": "none"}, "notes_on_the_results": {"notes": ["Charges from +1 to −1 were calculated, in a supercell of 144 atoms whose images lie 9.2 Å apart. There, at one mean-value k-point, away from Γ, VASP relaxed ten defect structures with PBEsol, and then, with r²SCAN, the best at each charge that the defect held. A relaxation stops, often at its first step in the second functional, once it is predicted to gain under 4 meV more in the first or 8 meV in the second, and that gain is counted. One that runs out of steps may have up to 50 meV left. The size correction (after Kumagai and Oba) uses a static permittivity of 9.8 to 10.1 by axis. Of three sites it is on the one that is lowest at a charge of −1, by 0.09 and 0.12 eV in PBEsol. Its other charges were started only there, and on another site its levels may differ. Of the eight sites that C has, only three were calculated.", "VASP then ran HSE06 on four of the defect's structures and on the perfect cell, with the atoms held. Those are the states that were stable in r²SCAN or might become so, and the hybrid hasn't tested any other charge. The valence-band top is the perfect cell's highest level, moved by r²SCAN's step from its k-point to the true top, and the gap of 2.6 eV is HSE06's by our DFT code.", "As the Fermi level rises through the gap, the defect's charge goes from +1 to 0, then −1. (+1/0) lies 0.00 eV above the valence-band top and 2.60 eV below the conduction-band bottom. (0/−1) lies 0.83 eV above the valence-band top and 1.78 eV below the conduction-band bottom.", "Counting from the valence-band top, the study from r²SCAN's energies, in the same gap, has (+1/0) at 0.33 eV; (0/−1) at 1.00 eV.", "At a charge of −1, it has 4 Si at 1.91 Å, where C had 4 Si at 1.89 Å. At a charge of 0, with one unpaired electron and 31% of the atoms' spin on one B, it has 4 Si at 1.92 to 1.99 Å, where C had 4 Si at 1.89 Å. At a charge of +1, it has 4 Si at 1.92 to 2.05 Å, where C had 4 Si at 1.89 Å.", "At a charge of +1, HSE06 leaves a force of 0.9 eV/Å, net of any in the perfect cell, on an atom, so that state might gain up to some tenths of an eV by relaxing.", "The level (+1/0) lies so near the valence-band top that the charge +1 may not be stable. HSE06 often makes so wide a gap too narrow, by a few tenths of an eV or, in the widest, by over 2 eV, so levels may lie further from one edge or both than is given, and one just inside the true gap may be missed."], "on_the_method": {"known_error": "Only two deep acceptors' levels were checked, which were 0.06 and 0.13 eV deeper than measured."}}, "run_times": {"this_property": ["Our DFT code, r²SCAN single point (16 atoms, 64 k-points): 6 s on 4 vCPUs (Intel Xeon 6975P-C).", "Our DFT code, HSE06 single point with band energies (16 atoms, 64 k-points, bands at 1 k-point): 32 s on 16 vCPUs (Intel Xeon).", "Our DFT code, r²SCAN single point with band energies (16 atoms, 121 k-points, bands at 4 k-points): 5 s on 4 vCPUs (AMD EPYC 9R45).", "Our DFT code, r²SCAN DFPT Γ-point phonons, permittivity and Born charges with their ground state (16 atoms, 64 k-points, further k-points of its own for the field's response): 25 s on 16 vCPUs (AMD EPYC).", "pydefect, finite-size charge corrections, 17 runs: 2 to 8 s each on 4 vCPUs (AMD EPYC), summing to 62 s.", "Its runs, timed or not, include those on the perfect crystal, and the semilocal search for the defect's structures."]}}